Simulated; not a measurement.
{"formula": "Ca3Rh4Ga2", "space_group": "C2/m", "property": "relaxed structure and formation energy", "method": {"name": "r²SCAN", "program": "dft", "known_error": "On alloys and other crystals with few anions or none in our tests, it missed measured formation enthalpies by 0.05 eV per atom and volumes by 1.5% on average. Its competing phases and elements may have used any of our builds. Put on one zero, their energies agreed within 0.13 meV per atom in nine of ten, but about one magnetic run in fifty ended in another state."}, "notes": ["A learned potential took the relaxation's first steps, and DFT finished it. No distortion of lower symmetry was looked for, except any that an order of spins or orbitals brings, so the crystal may be unstable against one.", "The hull is built from a list of measured and predicted phases of these elements, in the same method. Most of those were relaxed by a learned potential and then loosely by DFT, which in a few left the potential's cell as it was.", "In our tests the cohesive energies of 22 transition metals missed by 0.4 eV per atom on average, and a compound carries its elements' errors in proportion.", "The states at the Fermi level are averaged over about 0.1 eV.", "A label such as Ca1 counts that element's sites, in the structure's order.", "The formation energy is relative to fcc Ca, fcc Rh and α-Ga.", "Our list of phases has no other structure of this formula, so none was compared."], "structure": {"cell": {"a": 10.465, "b": 4.106, "c": 8.576, "beta": 98.79}, "sites": [["Ca", "2a", 0, 0, 0], ["Ca", "4i", 0.3713, 0, 0.6236], ["Rh", "4i", 0.0819, 0, 0.6298], ["Rh", "4i", 0.2609, 0, 0.9131], ["Ga", "4i", 0.3294, 0, 0.2253]], "relaxed_in": "r²SCAN", "before_relaxation": {"source": "a calculated one from the Alexandria database", "space_group": "C2/m", "cell": {"a": 10.465, "b": 4.153, "c": 8.644, "beta": 98.58}, "sites": [["Ca", "2a", 0, 0, 0], ["Ca", "4i", 0.3721, 0, 0.6216], ["Rh", "4i", 0.0829, 0, 0.6307], ["Rh", "4i", 0.2647, 0, 0.9123], ["Ga", "4i", 0.3278, 0, 0.2238]]}}, "values": {"formation_energy_eV_per_atom": -0.6, "energy_above_hull_meV_per_atom": 79, "cohesive_energy_eV_per_atom": 4.34, "band_gap_eV": 0.0, "states_at_fermi_level_per_eV_per_atom": 0.43, "unenhanced_sommerfeld_coefficient_mJ_per_K2_per_mol_of_atoms": 1.03, "density_g_per_cm3": 6.12, "volume_Å3_per_atom": 20.23, "magnetic_order": "none", "dimensions_of_bonding": 3, "is_polar": false, "nearest_neighbours_Å": {"Rh–Ga": 2.48, "Ca–Rh": 2.89}, "neighbours": {"Ca1": "8 Rh (2 at 2.94, 4 at 3.23 and 2 at 3.41 Å) and 4 Ga at 3.49 Å", "Ca2": "6 Rh at 2.89 to 3.08 Å, 4 Ga (1 at 3.20, 2 at 3.34 and 1 at 3.38 Å) and 3 Ca (1 at 3.67 and 2 at 3.68 Å)", "Rh1": "2 Ga at 2.50 Å, 2 Rh at 2.59 and 2.83 Å and 6 Ca at 3.01 to 3.41 Å", "Rh2": "3 Ga (2 at 2.48 and 1 at 2.66 Å), 3 Rh (2 at 2.57 and 1 at 2.83 Å) and 4 Ca (1 at 2.89, 1 at 2.94 and 2 at 3.23 Å)", "Ga": "5 Rh (2 at 2.48, 2 at 2.50 and 1 at 2.66 Å) and 6 Ca at 3.20 to 3.49 Å"}, "lowest_mixture_of_other_formulas": [{"formula": "Ca2Rh3Ga", "space_group": "R-3m", "share_of_atoms": 0.667, "formation_energy_eV_per_atom": -0.637, "structure_is_from": "Alexandria"}, {"formula": "CaRhGa", "space_group": "P4/nmm", "share_of_atoms": 0.333, "formation_energy_eV_per_atom": -0.764, "structure_is_from": "Alexandria"}], "energy_above_that_mixture_meV_per_atom": 79}, "notes_on_the_results": {"notes": ["No lower state came from starting with parallel or opposed spins."]}, "run_times": {"relaxation_and_ground_state": ["The learned potential PET-MAD, first guess at the structure, which DFT may not use (9 atoms): 10 s on 4 vCPUs (Intel Xeon).", "r²SCAN single point, 2 runs (9 atoms): 13 s (200 k-points, light settings) and 14 s (60 k-points, spin-polarised) on 4 vCPUs (AMD EPYC).", "r²SCAN single point, 9 runs: from 8 s (9 atoms, 200 k-points, spin-polarised, light settings) to 17 s (18 atoms, 100 k-points, spin-polarised, light settings) on 16 vCPUs (AMD EPYC), summing to 1.7 min.", "r²SCAN relaxation (9 atoms, 225 k-points, 7 steps): 14 s on 16 vCPUs (AMD EPYC).", "r²SCAN single point with band energies (9 atoms, 240 k-points, bands at 348 k-points): 17 s on 16 vCPUs (AMD EPYC).", "Together these used 38 vCPU-minutes."]}}